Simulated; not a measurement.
{"formula": "Ag2TeI8", "space_group": "C2/m", "property": "electric field gradients and quadrupole couplings", "method": {"name": "r²SCAN+rVV10", "program": "dft", "known_error": "In our tests on 74 crystals, 83 quadrupole couplings of various elements lay typically 10% from the measured ones, and within 25% four times in five, though small ones can be far off."}, "notes": ["The gradients are for atoms at rest. Vzz is the tensor's principal value of largest size. A coupling is the size of eQVzz/h, for the isotope's tabulated quadrupole moment Q (Stone, IAEA, INDC(NDS)-0833, 2021). A site's number counts its element's sites in the structure's order.", "Spin–orbit coupling is left out, which can move the gradients at and beside Te and I. In our tests it moved some heavy elements' by next to nothing, and Bi's in Bi₂Se₃ by over half.", "The remaining notes are on the crystal's structure and ground state.", "r²SCAN+rVV10 puts Cu's and Ag's filled d levels too high, so such a compound's gap is typically 1 to 2 eV too narrow, and can close.", "With spin–orbit coupling a gap in r²SCAN+rVV10 is usually too narrow, so it needn't be nearer the real one than the gap without."], "caution": "Some of these results are doubtful; see the notes after them.", "values": {"sites": {"Ag": {"Vzz_1e21_V_per_m2": 11.1, "asymmetry": 0.19}, "Te": {"Vzz_1e21_V_per_m2": -5.39, "asymmetry": 0.35}, "I1": {"Vzz_1e21_V_per_m2": -53.5, "asymmetry": 0.97, "isotope": "127I", "quadrupole_coupling_size_MHz": 891, "highest_NQR_line_MHz": 237}, "I2": {"Vzz_1e21_V_per_m2": 128, "asymmetry": 0.12, "Vzz_axis": "towards a neighbouring I", "isotope": "127I", "quadrupole_coupling_size_MHz": 2137, "highest_NQR_line_MHz": 639}, "I3": {"Vzz_1e21_V_per_m2": 55.4, "asymmetry": 0.66, "Vzz_axis": "towards a neighbouring Te", "isotope": "127I", "quadrupole_coupling_size_MHz": 922, "highest_NQR_line_MHz": 258}}}, "structure": {"cell": {"a": 11.587, "b": 11.346, "c": 7.296, "beta": 109.91}, "sites": [["Ag", "4i", 0.1378, 0, 0.5873], ["Te", "2a", 0, 0, 0], ["I", "4i", 0.2502, 0, 0.3083], ["I", "4i", 0.4112, 0, 0.8168], ["I", "8j", 0.0814, 0.1889, 0.7953]], "relaxed_in": "r²SCAN+rVV10", "starting_structure": "a calculated one from the Alexandria database"}, "ground_state": {"method": "r²SCAN+rVV10", "program": "dft", "energy_above_hull_meV_per_atom": 59, "magnetic_order": "none"}, "notes_on_the_results": {"notes": ["By Löwdin's projections, I1's p orbital along the axis of Vzz holds 1.97 electrons, and the two across it 1.63 each on average; I2's p orbital along the axis of Vzz holds 1.14 electrons, and the two across it 1.96 each on average; I3's p orbital along the axis of Vzz holds 1.48 electrons, and the two across it 1.88 each on average. These counts move charge from anions to cations, so they compare only between sites with like neighbours, and to about 0.03 electron. In our tests such counts followed large changes of a gradient, but not always those of about 10%.", "Where the asymmetry is near 1, Vzz's sign and axis say little.", "The remaining notes are on the crystal's structure and ground state.", "The crystal's relaxation moved far from the starting structure."]}, "run_times": {"this_property": ["r²SCAN+rVV10 single point with electric field gradients (11 atoms, 96 k-points): 13 s on 16 vCPUs (AMD EPYC).", "r²SCAN+rVV10 single point (11 atoms, 96 k-points): 35 s on 16 vCPUs (Intel Xeon).", "Together these used 13 vCPU-minutes."]}}